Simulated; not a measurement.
{"subject": "Diffusion of one Al adatom on Cu(111) under 3% of biaxial tension", "series": ["Adatoms on Cu(111) under 3% of biaxial tension, in which the adatom changes", "Al adatoms on Cu(111), under strain, in which the biaxial strain changes"], "substrate": "The cell has Cu₆₄ and one adatom, in 10.37 × 10.37 Å at 60°, and is 21.7 Å high. It was cut from the fcc crystal (a = 3.561 Å in r²SCAN+rVV10), with close-packed rows along x, and its lowest 32 atoms are held. The clean slab was relaxed in each semilocal method, also from one random shake, which found nothing lower by over 0.02 eV. No other reconstruction was tried, whatever the real face does.", "method": {"r²SCAN+rVV10": "Plane-wave PAW in the DFT code, with a cutoff of 450 eV (the middle of a smooth one), 3 × 3 k-points centred on Γ, Gaussian smearing of 0.15 eV extrapolated to zero, and a dipole correction. Sites and saddles were run without spin, unless a test of each found a lower magnetic state. Each site and saddle is converged to 0.03 eV/Å on DFT's own forces, and each saddle's DFT curvature along its path is negative or nearly zero, unless a doubt says otherwise. Forces had an SCF tolerance of 1e-6 eV an atom, which is looser than the default. Each energy had the default, and the program's search for lower electronic states.", "PBEsol": "Converged in the same way at its own lattice constant (+0.1%), with a cutoff of 420 eV. Its points began at r²SCAN+rVV10's, and it had no search of its own for other sites or paths.", "RPBE": "Converged in the same way at its own lattice constant (+3.2%), with a cutoff of 420 eV. Its points began at r²SCAN+rVV10's, and it had no search of its own for other sites or paths.", "search": "The learned potential PET-MAD-S v1.6.0, corrected to this case's 10 r²SCAN+rVV10 points, proposed the structures. From 6 unlike places it found 2 sites and traced 1 path between sites, and 6 exchanges with one surface atom, of which DFT followed the lowest if it came within about 0.6 eV of the hops. Every energy here is DFT's, but which sites a saddle joins, and the stability of each point in other directions, rest on that corrected potential. An exchange that DFT didn't follow can still end far below the adatom's lowest site.", "left_out": "The energies have no zero-point or thermal part, and no spin–orbit coupling. The cell is neutral, and the surface has no defects but those named."}, "known_errors": ["No measurement on a strained, capped, alloyed or partly covered metal was compared. Against 87 measured barriers on flat faces, mostly of metals, r²SCAN+rVV10's median error is 26% (0.08 eV), more often too high than too low, which misses our mark of 20%. Between cases that share an adatom or a substrate and differ by over 0.1 eV, it has the right order in 169 of 186 pairs, with a mean error of 47% of the mean difference. The measurements have errors too, and those of different laboratories sometimes differ severalfold. On the 67 that all three have, the median errors are 25% in r²SCAN+rVV10, 26% in PBEsol and 19% in RPBE.", "Against 26 measured adsorption energies of metal atoms, nearly all on metals, r²SCAN+rVV10's median error is 26% (0.53 eV; always guessing the measured median gives 15%), and it binds too strongly in 21. That misses our mark of 10%.", "A harder search from other starts, begun on another potential, was made for 24 random cases of this sort. It changed none of 31 barriers by over 0.03 eV, and 2 more had a value in only one of the searches. Rearranged structures are only met by chance, and it met one over 0.1 eV below the usual search's lowest in 1 of those cases. In one its lowest site was 1.6 eV (20%) higher.", "In 15 random cases on flat metals, two more layers with a finer k-mesh and more vacuum changed barriers by a mean of 0.01 eV (2% of their mean size) and at most 0.03 eV, and adsorption energies by a mean of 0.04 eV (1% or less of their mean size) and at most 0.14 eV. In 1 case the larger cell gave no barrier. In one more the two cells' lowest sites were unlike structures, 2.8 eV apart.", "In 11 random cases on flat metals, a wider cell changed barriers by a mean of 0.01 eV (3% of their mean size) and at most 0.07 eV, and adsorption energies by a mean of 0.04 eV (1% of their mean size) and at most 0.11 eV. In one more the two cells' lowest sites were unlike structures, 1.1 eV apart."], "meanings": "An adsorption energy is from the clean slab and the free atom, and is negative where the atom binds. A barrier for hopping is the highest saddle on the lowest route that was found from the adatom's lowest site to a copy of it, less that site's energy. A structure counts as rearranged, and not as a site, if an atom of the slab has left its place, or if the adatom lies over 2 Å below where it would touch the slab from above (by covalent radii).", "energies_eV": {"barrier for hopping, in the easiest direction": {"r²SCAN+rVV10": 0.041, "PBEsol": 0.041, "RPBE": 0.036}, "adsorption energy": {"r²SCAN+rVV10": -3.319, "PBEsol": -3.393, "RPBE": -2.599}}, "agreement_between_methods": ["The barrier for hopping spans 0.005 eV among these 3 methods, or 13% of their mean size.", "The adsorption energy spans 0.794 eV among these 3 methods, or 26% of their mean size.", "They agree on the sign of each energy that more than one of them gives."], "rates_per_second": {"about": "At 25, 100, 250 and 400 °C, for crossing one copy of that saddle from the site that its barrier counts from, by transition-state theory with no tunnelling or recrossing. Every method takes r²SCAN+rVV10's prefactors, which treat the adatom alone, on a held slab, as a quantum harmonic oscillator. The prefactors haven't been checked against measurements, and an error of 0.1 eV in a barrier changes a rate 49-fold at 25 °C and 5.6-fold at 400 °C.", "hopping, in the easiest direction": {"prefactor": "2.6e12, 2.6e12, 2.6e12, 2.6e12 (from vibrations of 3.8, 3.8 and 7.4 THz at the site, and 5.6 and 7.6 THz across the saddle)", "note": "The barrier is under 3 kT from 25 °C in r²SCAN+rVV10, PBEsol and RPBE. The motion is then no longer by separate hops, and the rate is only a scale.", "r²SCAN+rVV10": "5.3e11, 7.3e11, 1.0e12, 1.3e12", "PBEsol": "5.3e11, 7.3e11, 1.0e12, 1.3e12", "RPBE": "6.4e11, 8.5e11, 1.2e12, 1.4e12", "fastest_over_slowest": "1.2, 1.2, 1.1, 1.1"}}, "routes_in_r²SCAN+rVV10": {"barrier for hopping, in the easiest direction": "Routes of this height span the whole plane. On the corrected potential one of them has 2 moves, of 1.5 and 1.5 Å, and advances by (-2.6, 0.0) Å."}, "sites_and_saddles_in_r²SCAN+rVV10": {"lowest site": {"place": "an fcc hollow (above no atom of the second layer)", "nearest_neighbours_A": "3 Cu at 2.40", "height_over_the_clean_slab's_outermost_atom_A": 1.83, "most_displaced_atom_of_the_slab": "Cu, by 0.05 Å", "adatom's_Bader_charge_e": 0.86, "adatom's_Hirshfeld_moment_muB": 0.0, "change_in_the_work_function_eV": -0.33, "atoms_around_the_adatom_A": "Al 0.00 0.00 0.00; Cu -1.34 -0.78 -1.83; Cu 0.00 1.55 -1.83; Cu 1.34 -0.78 -1.83; Cu -2.58 1.49 -1.80; Cu 0.00 -2.98 -1.80; Cu 2.58 1.49 -1.80; Cu -1.29 0.75 -3.81; Cu 1.30 0.75 -3.81; Cu 0.00 -1.49 -3.81"}, "saddle of the hop": {"energy_over_the_lowest_site_eV": 0.041, "place": "a bridge", "nearest_neighbours_A": "2 Cu at 2.33, 1 Cu at 2.74, 1 Cu at 2.75", "height_over_the_clean_slab's_outermost_atom_A": 1.78, "most_displaced_atom_of_the_slab": "Cu, by 0.16 Å", "adatom's_Bader_charge_e": 0.85, "adatom's_Hirshfeld_moment_muB": 0.0, "change_in_the_work_function_eV": -0.32, "adatom's_rough_share_of_the_motion_along_the_path": 0.97, "atoms_around_the_adatom_A": "Al 0.00 0.00 0.00; Cu -0.70 -1.26 -1.83; Cu 0.74 1.24 -1.83; Cu -1.86 1.08 -1.69; Cu 1.88 -1.08 -1.70; Cu -0.62 0.36 -3.76; Cu -3.24 -1.14 -1.77; Cu -0.63 3.38 -1.77; Cu 0.66 -3.39 -1.77; Cu 3.27 1.12 -1.77"}, "other site 1": {"energy_over_the_lowest_site_eV": 0.015, "place": "an hcp hollow (above an atom of the second layer)", "nearest_neighbours_A": "1 Cu at 2.39, 2 Cu at 2.40", "height_over_the_clean_slab's_outermost_atom_A": 1.81, "most_displaced_atom_of_the_slab": "Cu, by 0.07 Å", "adatom's_Bader_charge_e": 0.88, "adatom's_Hirshfeld_moment_muB": 0.0, "change_in_the_work_function_eV": -0.33, "atoms_around_the_adatom_A": "Al 0.00 0.00 0.00; Cu -1.36 0.77 -1.82; Cu 1.36 0.77 -1.81; Cu 0.00 -1.57 -1.81; Cu 0.00 2.97 -1.79; Cu -2.58 -1.50 -1.79; Cu 2.58 -1.50 -1.79; Cu 0.00 -0.01 -3.80"}}, "clean_surface": {"work_function_eV": {"r²SCAN+rVV10": 4.8, "PBEsol": 4.82, "RPBE": 4.47}, "top_layer's_d_band_centre_from_the_Fermi_level_eV": {"r²SCAN+rVV10": {"Cu": -2.52}}}, "free_atom": {"moment_muB": {"r²SCAN+rVV10": 1.0, "PBEsol": 1.0, "RPBE": 1.0}}, "run_times": ["r²SCAN+rVV10 relaxation of a bulk metal in the DFT code (1 atoms): 8 s on 8 vCPUs (AMD EPYC).", "r²SCAN+rVV10 relaxation of a clean slab (64 atoms): 256 s on 16 vCPUs (AMD EPYC).", "search for sites and paths on the learned potential PET-MAD-S v1.6.0 (65 atoms): 112 s on 8 vCPUs (Intel Xeon).", "r²SCAN+rVV10 single points that steer the search in the DFT code, 2 runs (65 atoms): 9 to 16 s each on one H100.", "search for sites and paths on the learned potential PET-MAD-S v1.6.0, corrected to the DFT points so far, 4 runs (65 atoms): 67 to 287 s each on 8 vCPUs (AMD EPYC, Intel Xeon).", "r²SCAN+rVV10 points that settle a minimum, and its search for lower states, in the DFT code, 3 runs (65 atoms): 32 to 55 s each on one H100.", "r²SCAN+rVV10 points that settle a saddle, and its search for lower states, in the DFT code (65 atoms): 46 s on one H100.", "r²SCAN+rVV10 single point of a clean slab, with the search for lower states, in the DFT code (64 atoms): 281 s on 16 vCPUs (AMD EPYC).", "r²SCAN+rVV10 states of a free atom in the DFT code (1 atoms): 222 s on 8 vCPUs (AMD EPYC).", "r²SCAN+rVV10 single points for the adatom's vibrations in the DFT code, 2 runs (65 atoms): 19 to 23 s each on one H100.", "PBEsol relaxation of a bulk metal in the DFT code (1 atoms): 7 s on 8 vCPUs (AMD EPYC).", "PBEsol relaxation of a clean slab, 2 runs (64 atoms): 19 to 200 s each on 16 vCPUs (AMD EPYC).", "PBEsol single point of a clean slab, with the search for lower states, in the DFT code (64 atoms): 229 s on 16 vCPUs (AMD EPYC).", "PBEsol states of a free atom in the DFT code (1 atoms): 65 s on 8 vCPUs (AMD EPYC).", "PBEsol points that settle a minimum, and its search for lower states, in the DFT code, 2 runs (65 atoms): 21 to 28 s each on one H100.", "PBEsol points that settle a saddle, and its search for lower states, in the DFT code (65 atoms): 25 s on one H100.", "RPBE relaxation of a bulk metal in the DFT code (1 atoms): 6 s on 8 vCPUs (AMD EPYC).", "RPBE relaxation of a clean slab, 2 runs (64 atoms): 25 to 229 s each on 16 vCPUs (AMD EPYC).", "RPBE single point of a clean slab, with the search for lower states, in the DFT code (64 atoms): 277 s on 16 vCPUs (AMD EPYC).", "RPBE states of a free atom in the DFT code (1 atoms): 41 s on 8 vCPUs (AMD EPYC).", "RPBE points that settle a minimum, and its search for lower states, in the DFT code, 2 runs (65 atoms): 23 to 30 s each on one H100.", "RPBE points that settle a saddle, and its search for lower states, in the DFT code (65 atoms): 29 s on one H100."]}